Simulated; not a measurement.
{"material": "amorphous Ge₀.₅Ta₀.₅O₁.₉₃N₀.₂₁ on GaN", "family": "amorphous insulators on GaN and silicon carbide", "design": {"channel": "GaN", "host": "Ta", "guest": "Ge", "share": 0.5, "nitrogen": 0.1}, "what": "one cell of amorphous Ge₀.₅Ta₀.₅O₁.₉₃N₀.₂₁", "formula": "Ta17Ge17N7O66", "method": "Quenched from the melt with the learned potential PET-MAD, which also gave the vibrations, and relaxed with its cell in r²SCAN (our DFT code). The gap with vibrations is from one snapshot, so its difference from the gap at rest is noisy. A gap is at Γ. It passes over one filled level for every 20 anions, and up to as many empty ones that are spread over fewer than ten atoms. The optical permittivity is from r²SCAN in VASP.", "check_against_measurements": {"summary": "Barriers for holes were compared with 18 photoemission values from three groups, mostly of simple oxides on GaN. A change of insulator within one group's values was 0.63 eV off, against 1.03 eV for predicting no change, but among the metal oxides alone it was hardly better than predicting no change. Barriers for electrons failed the same check (1.6 eV off, no better than no change), and oxynitrides, the interface's own dipole and the other properties are unchecked.", "properties": {"barrier for holes": {"bar": "missed, with an error in a change of 0.63 eV, where 0.5 was allowed and predicting no change gives 1.03", "least_change_taken_as_resolved": "0.65 eV"}}, "failed": {"barrier for electrons": "an error in a change of 1.63 eV, against a bar of 0.50 and 1.60 for predicting no change"}}, "known_limit": "Against 12 measured cases on GaN and SiC, ten of this method's conduction edges were within about 0.8 eV, as often high as low. MgO's was about 3 eV too low, and that of an oxide of Al and Ti 1.5 eV too high. So a change in the barrier for electrons between insulators was no better than predicting none.", "caveats": ["By our own rule, a cell is partly crystallised if its cations' strongest Bragg peak is over half a perfect crystal's. Glassy ones have 0.15 to 0.4 of it, and some lie between.", "The hybrid's gaps of these glasses can miss those of real films by about 2 eV either way. Silica's is 9.9 eV against a measured 8.9 (Afanas'ev and Stesmans, 2000), and MgO's barriers on GaN are 2.3 eV for holes and 0.1 for electrons, against a measured 1.2 and 2.8 (Supardan and colleagues, 2019)."], "quench_ps": 13.8, "partly_crystallised": false, "density_g_cm3": 5.71, "optical_permittivity_zz": 3.707, "gap_ev": {"r2scan": 3.671, "hse06": 4.761, "dielectric_dependent_pbe0": 5.708, "dielectric_dependent_pbe0_with_vibrations": 5.185}, "cations": {"Ge": {"anions_around": 4.235, "median_bond_angstrom": 1.774}, "Ta": {"anions_around": 5.588, "median_bond_angstrom": 1.943}}, "largest_force_left_ev_angstrom": 0.025, "structure_from_learned_potential": {"lattice_angstrom": [[11.687, 0.0, 0.0], [0.0, 11.687, 0.0], [0.0, 0.0, 11.687]], "sites_fractional": [["Ge", 0.3213, 0.2032, 0.6861], ["O", 0.4296, 0.562, 0.1203], ["O", 0.4881, 0.3858, 0.8763], ["Ge", 0.1087, 0.1811, 0.1975], ["O", 0.1723, 0.202, 0.6976], ["O", 0.2678, 0.5665, 0.3907], ["O", 0.0449, 0.4024, 0.7527], ["O", 0.3952, 0.1385, 0.0561], ["O", 0.6754, 0.4535, 0.7921], ["O", 0.3468, 0.1633, 0.5476], ["O", 0.5827, 0.5373, 0.2649], ["O", 0.5457, 0.7681, 0.217], ["O", 0.3704, 0.9054, 0.0491], ["O", 0.7295, 0.0474, 0.1687], ["Ta", 0.2137, 0.6083, 0.5367], ["Ge", 0.8052, 0.2236, 0.4638], ["O", 0.3117, 0.3442, 0.0826], ["O", 0.4219, 0.9621, 0.495], ["Ge", 0.557, 0.897, 0.7835], ["Ta", 0.6558, 0.339, 0.9109], ["O", 0.822, 0.0566, 0.6916], ["Ge", 0.5774, 0.5359, 0.1142], ["Ta", 0.3858, 0.0342, 0.9277], ["O", 0.3583, 0.3496, 0.6825], ["O", 0.5342, 0.8125, 0.6556], ["O", 0.1576, 0.7538, 0.0581], ["O", 0.8135, 0.9907, 0.9072], ["Ta", 0.0444, 0.7614, 0.9466], ["N", 0.0734, 0.6858, 0.7984], ["O", 0.6475, 0.2188, 0.7974], ["O", 0.4415, 0.1513, 0.3314], ["N", 0.9508, 0.8881, 0.6819], ["Ge", 0.8724, 0.9559, 0.5621], ["Ge", 0.118, 0.5281, 0.8105], ["O", 0.8138, 0.4029, 0.9516], ["Ta", 0.3953, 0.2413, 0.1869], ["O", 0.7433, 0.8891, 0.5394], ["N", 0.0256, 0.9154, 0.9105], ["O", 0.7461, 0.2048, 0.3285], ["Ta", 0.8829, 0.5371, 0.9992], ["Ge", 0.183, 0.6782, 0.1884], ["O", 0.3959, 0.1411, 0.7993], ["Ge", 0.026, 0.0491, 0.4126], ["Ta", 0.7047, 0.0438, 0.0085], ["Ta", 0.9341, 0.4804, 0.5092], ["Ta", 0.4121, 0.5426, 0.2912], ["O", 0.1899, 0.5347, 0.1516], ["Ge", 0.915, 0.6497, 0.265], ["N", 0.6883, 0.6374, 0.0607], ["O", 0.6222, 0.0235, 0.408], ["Ta", 0.4156, 0.8746, 0.1953], ["Ta", 0.1722, 0.4086, 0.0464], ["Ge", 0.689, 0.1401, 0.6799], ["O", 0.6622, 0.6172, 0.6092], ["Ta", 0.5805, 0.9129, 0.5198], ["O", 0.2471, 0.1774, 0.257], ["O", 0.7099, 0.2009, 0.9973], ["O", 0.9603, 0.9168, 0.4381], ["O", 0.2273, 0.5408, 0.6903], ["O", 0.1447, 0.2893, 0.9311], ["O", 0.9093, 0.6296, 0.6325], ["O", 0.8051, 0.7528, 0.2592], ["O", 0.5959, 0.0116, 0.6794], ["O", 0.319, 0.719, 0.2365], ["N", 0.0, 0.1314, 0.844], ["O", 0.0057, 0.1371, 0.2953], ["O", 0.5236, 0.9905, 0.2008], ["O", 0.9125, 0.1099, 0.5032], ["O", 0.4163, 0.9027, 0.8276], ["Ta", 0.503, 0.661, 0.5655], ["O", 0.5693, 0.0099, 0.9256], ["O", 0.4646, 0.5762, 0.7148], ["O", 0.8999, 0.542, 0.1611], ["O", 0.8324, 0.4326, 0.6303], ["O", 0.1668, 0.0503, 0.4546], ["O", 0.8938, 0.7277, 0.0065], ["O", 0.3912, 0.388, 0.2799], ["O", 0.89, 0.5815, 0.395], ["O", 0.5565, 0.2363, 0.1819], ["O", 0.6678, 0.801, 0.8288], ["O", 0.3141, 0.9482, 0.2956], ["O", 0.0856, 0.0767, 0.0939], ["O", 0.089, 0.4869, 0.5184], ["O", 0.2513, 0.4915, 0.8938], ["O", 0.343, 0.6995, 0.5668], ["Ge", 0.7367, 0.7419, 0.9475], ["Ta", 0.6219, 0.1146, 0.273], ["O", 0.4783, 0.5567, 0.4486], ["O", 0.7087, 0.8564, 0.0541], ["O", 0.9049, 0.338, 0.443], ["N", 0.6904, 0.2262, 0.5592], ["Ge", 0.6848, 0.7559, 0.1702], ["O", 0.0819, 0.3202, 0.1503], ["Ge", 0.0076, 0.7432, 0.6673], ["Ge", 0.9236, 0.996, 0.7997], ["Ta", 0.3836, 0.4631, 0.7882], ["Ge", 0.0801, 0.2609, 0.7995], ["N", 0.0389, 0.5233, 0.9582], ["O", 0.0549, 0.7057, 0.2654], ["O", 0.5556, 0.7716, 0.45], ["O", 0.8074, 0.6244, 0.8572], ["Ge", 0.0893, 0.0544, 0.9483], ["O", 0.1036, 0.7253, 0.5507], ["O", 0.6118, 0.4074, 0.0514], ["Ta", 0.7637, 0.5541, 0.7079], ["Ta", 0.3284, 0.0652, 0.4171], ["O", 0.2292, 0.0354, 0.907]]}, "structure_after_r2scan": {"lattice_angstrom": [[11.585, 0.186, 0.05], [0.186, 11.471, 0.122], [0.05, 0.122, 11.965]], "sites_fractional": [["Ge", 0.3194, 0.197, 0.6863], ["O", 0.4319, 0.5674, 0.1223], ["O", 0.492, 0.3819, 0.8739], ["Ge", 0.1054, 0.1765, 0.1939], ["O", 0.1699, 0.2052, 0.7033], ["O", 0.2712, 0.5597, 0.3934], ["O", 0.0409, 0.4081, 0.7602], ["O", 0.3707, 0.1387, 0.0596], ["O", 0.683, 0.4551, 0.7955], ["O", 0.3381, 0.1641, 0.5476], ["O", 0.5873, 0.5237, 0.2604], ["O", 0.545, 0.761, 0.2181], ["O", 0.3663, 0.9057, 0.0569], ["O", 0.7327, 0.0451, 0.1681], ["Ta", 0.2149, 0.601, 0.5356], ["Ge", 0.7904, 0.2304, 0.463], ["O", 0.316, 0.3528, 0.0787], ["O", 0.4259, 0.9668, 0.4934], ["Ge", 0.558, 0.8848, 0.7679], ["Ta", 0.6622, 0.3387, 0.9106], ["O", 0.8252, 0.0655, 0.6892], ["Ge", 0.5801, 0.532, 0.1138], ["Ta", 0.3867, 0.0346, 0.9361], ["O", 0.3666, 0.3414, 0.6841], ["O", 0.5251, 0.8086, 0.6486], ["O", 0.1564, 0.7525, 0.059], ["O", 0.8027, 0.9838, 0.8963], ["Ta", 0.0463, 0.7575, 0.9473], ["N", 0.0762, 0.6876, 0.7983], ["O", 0.6524, 0.2158, 0.8014], ["O", 0.4412, 0.1539, 0.3305], ["N", 0.957, 0.8945, 0.6832], ["Ge", 0.8749, 0.9614, 0.5659], ["Ge", 0.1202, 0.5291, 0.8113], ["O", 0.8185, 0.4063, 0.9574], ["Ta", 0.3882, 0.2416, 0.1837], ["O", 0.7474, 0.8901, 0.5491], ["N", 0.0227, 0.9149, 0.911], ["O", 0.7328, 0.2132, 0.3297], ["Ta", 0.8842, 0.5388, 0.0059], ["Ge", 0.1808, 0.6774, 0.1891], ["O", 0.3946, 0.1302, 0.7973], ["Ge", 0.0213, 0.0504, 0.4093], ["Ta", 0.7079, 0.0488, 0.0099], ["Ta", 0.9312, 0.4837, 0.5097], ["Ta", 0.4147, 0.5421, 0.2889], ["O", 0.1866, 0.532, 0.1549], ["Ge", 0.9145, 0.653, 0.2655], ["N", 0.6918, 0.635, 0.0599], ["O", 0.6297, 0.0162, 0.4001], ["Ta", 0.413, 0.874, 0.1998], ["Ta", 0.1698, 0.4113, 0.0448], ["Ge", 0.6856, 0.1431, 0.6804], ["O", 0.6674, 0.6176, 0.6098], ["Ta", 0.5851, 0.914, 0.516], ["O", 0.242, 0.1792, 0.2582], ["O", 0.7355, 0.2054, 0.9949], ["O", 0.9633, 0.9158, 0.4451], ["O", 0.2287, 0.5349, 0.6868], ["O", 0.1461, 0.2888, 0.9337], ["O", 0.9123, 0.6343, 0.6351], ["O", 0.8037, 0.7605, 0.2504], ["O", 0.595, 0.0102, 0.6795], ["O", 0.3159, 0.7151, 0.2395], ["N", 0.9953, 0.1347, 0.8498], ["O", 0.9989, 0.133, 0.288], ["O", 0.521, 0.9878, 0.205], ["O", 0.904, 0.1137, 0.4958], ["O", 0.44, 0.8949, 0.8523], ["Ta", 0.5058, 0.654, 0.5581], ["O", 0.5601, 0.0465, 0.9598], ["O", 0.4681, 0.5685, 0.7049], ["O", 0.9033, 0.5446, 0.1647], ["O", 0.8377, 0.4332, 0.6352], ["O", 0.1618, 0.0584, 0.4521], ["O", 0.8931, 0.7299, 0.0047], ["O", 0.3888, 0.387, 0.2762], ["O", 0.8886, 0.5921, 0.3974], ["O", 0.55, 0.2274, 0.168], ["O", 0.6732, 0.795, 0.8206], ["O", 0.3137, 0.9479, 0.3033], ["O", 0.0897, 0.0708, 0.0934], ["O", 0.0873, 0.4813, 0.5177], ["O", 0.254, 0.4903, 0.8896], ["O", 0.3441, 0.6943, 0.5587], ["Ge", 0.7371, 0.7426, 0.9449], ["Ta", 0.6225, 0.113, 0.2683], ["O", 0.4863, 0.5537, 0.4418], ["O", 0.6994, 0.857, 0.0469], ["O", 0.8912, 0.3448, 0.4428], ["N", 0.6748, 0.2261, 0.5575], ["Ge", 0.6833, 0.756, 0.1645], ["O", 0.0796, 0.3194, 0.1446], ["Ge", 0.0129, 0.7462, 0.6685], ["Ge", 0.922, 0.9992, 0.8009], ["Ta", 0.3864, 0.4585, 0.7833], ["Ge", 0.0782, 0.2628, 0.8068], ["N", 0.0438, 0.5301, 0.9618], ["O", 0.0532, 0.7108, 0.2658], ["O", 0.5635, 0.7711, 0.4501], ["O", 0.8128, 0.6227, 0.8609], ["Ge", 0.0888, 0.0521, 0.95], ["O", 0.1059, 0.7244, 0.5514], ["O", 0.6098, 0.4039, 0.0463], ["Ta", 0.7704, 0.5585, 0.7113], ["Ta", 0.3262, 0.0711, 0.4163], ["O", 0.2284, 0.0276, 0.9047]]}, "run_times": ["r²SCAN and HSE06 on the channel's crystal in our DFT code (4 atoms): 11 s on 16 vCPUs (Intel Xeon).", "melt, quench and vibrations of the glass with PET-MAD, 6 runs (107 atoms): 2,530 to 3,588 s each on 4 vCPUs (AMD EPYC).", "r²SCAN relaxation of the glass in our DFT code, 6 runs (107 atoms): 284 to 947 s each on 16 vCPUs (AMD EPYC, Intel Xeon).", "levels of the glass in our DFT code, once with HSE06 and twice with dielectric-dependent PBE0, 6 runs (107 atoms): 314 to 461 s each on 16 vCPUs (AMD EPYC, Intel Xeon).", "melt and quench of the insulator on the channel with PET-MAD, 10 runs (290 atoms): 833 to 2,041 s each on 16 vCPUs (AMD EPYC, Intel Xeon).", "r²SCAN relaxation of the stack in our DFT code, 10 runs (380 atoms): 496 to 804 s each on 16 vCPUs (AMD EPYC, Intel Xeon)."]}